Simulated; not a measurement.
{"formula": "K4VCl6", "space_group": "P4/mnc", "property": "magnetic ground state among collinear orders", "method": {"name": "r²SCAN+U+rVV10 (U = 1 eV on V)", "program": "dft", "known_error": "On oxides and halides with a U in our tests, it told rightly whether a magnet has a net moment or is an antiferromagnet in 158 of 184, missed measured ordered moments by 0.3 μB on average, and gave an order to 10 of 11 that really have none. Its competing phases and elements may have used any of our builds. Put on one zero, their energies agreed within 0.13 meV per atom in nine of ten, but about one magnetic run in fifty ended in another state."}, "notes": ["The moments are spins alone, and a site's is that within a sphere whose radius is about 0.4 of its atom's shortest bond.", "In our tests on five chlorides and bromides, the gap in r²SCAN with a U was up to 1.5 eV too narrow."], "caution": "Some of these results are doubtful; see the notes after them.", "structure": {"cell": {"a": 8.233, "c": 8.712}, "sites": [["K", "8g", 0.1627, 0.6627, 0.25], ["V", "2a", 0, 0, 0], ["Cl", "4e", 0, 0, 0.2845], ["Cl", "8h", 0.1021, 0.2944, 0]], "relaxed_in": "r²SCAN+U+rVV10 (U = 1 eV on V)", "starting_structure": "a calculated one from the Alexandria database"}, "values": {"magnetic_order": "antiferromagnetic", "kind_of_order_is_decided_in_this_method": false, "net_moment_μB_per_formula_unit": 0.0, "site_moments_μB": {"V": [2.48, -2.48]}, "list_of_orders": [{"order": "the ground state's order (spins opposed in all of the V–V pairs at 7.27 Å)", "energy_meV_per_magnetic_atom": -0.2}, {"order": "spins opposed in half of the V–V pairs at 7.27 Å", "energy_meV_per_magnetic_atom": 0.0}, {"order": "parallel spins", "energy_meV_per_magnetic_atom": 0}, {"order": "no moments", "energy_meV_per_magnetic_atom": 3271}]}, "ground_state": {"method": "r²SCAN+U+rVV10", "program": "dft", "energy_above_hull_meV_per_atom": 26}, "notes_on_the_results": {"notes": ["By their coarse meshes of k-points, the list's energies can be several meV off.", "The crystal lies 26 meV per atom above another structure of this formula, one built by analogy with a form of K₄MnBr₆, in space group R-3c.", "The magnetic order is undecided, since the lowest states are too close to rank with confidence. One of them has a net moment of 3.0 μB per formula unit, and the values are for another. Spins are opposed in all of the V–V pairs at 7.27 Å and in none at 8.23 Å. The spins form alternating (001) layers, 4.4 Å apart. With its spins parallel, the net moment is 3.00 μB per formula unit, which counts the spin outside the spheres too. The spins lie 7.3 Å or more apart and hardly couple, so they would be paramagnetic at all but the lowest temperatures.", "This is the lowest state found from four collinear starts. The list's distances and energies, per V, are from rougher runs with fewer k-points, on the structure relaxed from parallel spins. With the full k-points, and relaxed only where that promised a gain, this state lies 0.2 meV per V below parallel spins. Relaxing this order promised next to no gain, so its structure is the one to which the parallel start relaxed. The gap depends on the order: in r²SCAN+U+rVV10 and on the same k-points, another state, with a net moment of 3.0 μB per formula unit, has a gap that is 0.07 eV narrower. In the list, the state at +3271 is a metal."]}}